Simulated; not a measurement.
{"formula": "Ba6PTe2I3", "space_group": "C2/m", "property": "Bader charges", "method": {"name": "r²SCAN+rVV10, with Bader's analysis of the density", "program": "our DFT code", "known_error": "In our tests on over 100 crystals, our DFT code's and VASP's mean charges of an element differed by 0.01 e in the median, and by about 0.3 e at most, in perchlorates, where our DFT code's match a calculation with all the electrons."}, "notes": ["A Bader charge is not an oxidation state: in a salt it's usually smaller, and in an alloy it also counts how the atoms share the space.", "Our own script averages the atoms' charges, and gives any maximum of the density on a bond between two like atoms of a non-metal or metalloid to those atoms.", "Electrons between the atoms, as in an electride, count as an atom's unless the density has a maximum there.", "The values leave out spin–orbit coupling."], "values": {"mean_charges_e": {"Ba": 1.29, "P": -2.01, "Te": -1.5, "I": -0.92}, "mean_basin_volumes_Å3": {"Ba": 30.7, "P": 44.7, "Te": 53.9, "I": 53.5}}, "structure": {"cell": {"a": 8.472, "b": 14.632, "c": 8.497, "beta": 109.34}, "sites": [["Ba", "4i", 0.2357, 0, 0.7744], ["Ba", "8j", 0.2296, 0.156, 0.2208], ["P", "2a", 0, 0, 0], ["Te", "4g", 0, 0.3343, 0], ["I", "2d", 0, 0.5, 0.5], ["I", "4h", 0, 0.1743, 0.5]], "relaxed_in": "r²SCAN+rVV10", "starting_structure": "a calculated one from the Alexandria database"}, "ground_state": {"method": "r²SCAN+rVV10", "program": "our DFT code", "energy_above_hull_meV_per_atom": 0, "magnetic_order": "none"}, "run_times": {"this_property": ["Our DFT code, r²SCAN+rVV10 single point with Bader charges (12 atoms, 192 k-points): 33 s on 16 vCPUs (Intel Xeon)."]}}